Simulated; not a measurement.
{"step": "Mo(NH2)(HI)* → Mo(NH2)* + HI*", "face": "β-Mo₂N(001)", "about": "Part of a network of reactions for the thermal atomic layer deposition of Mo2N on itself. The slab was cut from the crystal at rev-vdW-DF2's lattice (a = 4.244, c = 7.987 Å), and is 10.3 Å thick, with its lowest 67% of atoms held and Mo and N outermost. In rev-vdW-DF2 it had the lowest surface energy of 12 endings with the film's own formula, of 8 low-index faces that aren't polar, each in its smallest cell. In rev-vdW-DF2's tests of this slab with Cl, CO and an adatom, a finer k-mesh than the energies' moved an energy of adsorption by up to 0.03 eV (1.3%), a wider cell (where the site was the same) by 0.01 eV (0.4%), and more held layers by 0.01 eV (0.6%), where the percentages are of those energies' mean size. In rev-vdW-DF2 3.5% of the bulk crystal's phonon modes are imaginary, down to 125i cm⁻¹, so it may distort, though this slab didn't. By that functional's static energies this ending would take up more N wherever the film is stable, so a lone fragment here binds to a face that would probably be partly covered. Vibrations are taken on a rigid slab, so by the reduced mass the stretch of a bond to one of its N, other than H's, can be a quarter or more too low. The film is taken to be this form of the crystal, though it may grow in another, or be amorphous.", "method": "Plane-wave PAW DFT in our DFT code. rev-vdW-DF2 made the structures and vibrations, from starts that learned potentials proposed, and r²SCAN+rVV10, optB88-vdW and RPBE are single points on those structures. optB88-vdW is close kin to rev-vdW-DF2, so their agreement shows little, and RPBE has no dispersion, so it binds large fragments too weakly. A star marks what is adsorbed. Each fragment is alone in its cell on a clean face, where a film that grows is crowded and rough. Energies are electronic, with no zero-point energy unless they say so. The slab is Mo72N36, with its lowest 72 atoms held, in a cell of 1.08 nm² by 27.5 Å, with a dipole correction. Its k-mesh is 2×2 shifted for structures and 3×3 shifted for energies, which are extrapolated from a Gaussian smearing of 0.2 eV. Each energy had a search for lower electronic states. rev-vdW-DF2's also tested for a magnet, and the other methods have spin only where it found one. Wavenumbers are with the slab held still, so by the reduced mass the stretch of a bond to one of its atoms is too low, by up to about half where that atom is much the lighter. Reactants and products are each at their lowest found, and apart, from runs that aren't among those timed here. Atoms count as bonded within 1.22 times the sum of their covalent radii plus 0.1 Å, and hollows of different stacking aren't told apart.", "search": "The learned potential PET-MAD began 18 scans and 40 guesses with the bonds half made, and refined the lowest, which it also tried at 24 other places. Another learned potential climbed from 32 copies of the lowest tops. DFT tried 4 of the lowest paths, and a lower one may exist. Moves between sites and conformers are taken to be faster than the step. One calculator jumped between all these structures, which is the likely cause of any warning on its trajectory's energy.", "known_errors": ["Against 15 barriers of small molecules on Ru, Rh, Ir and NiAl, derived from measurements (three are those of functionals that match molecular beams, one of them RPBE), the mean absolute error was 0.41 eV (46% of the mean size) in rev-vdW-DF2, 0.50 (55%) in r²SCAN+rVV10, 0.35 (39%) in optB88-vdW and 0.16 (18%) in RPBE. On average rev-vdW-DF2 put the 7 from the gas 0.56 eV (77%) too low, the 5 splittings on the surface 0.29 eV (31%) too low and the 3 recombinations 0.28 eV (22%) too high. In rev-vdW-DF2, 29 differences between them of over 0.2 eV (0.87 on average) were 58% off, and 86% had the right sign. So rev-vdW-DF2 missed our pass mark (0.2 eV and 25%, with differences under 50% off and 85% right in sign). RPBE met it. Trends between faces are barely tested. No measured case had a halogen, a precursor or a large ligand, or was on Mo or a silicide.", "In all 26 whole reactions that were checked against tabulated enthalpies (of metal halides, carbonyls and RuO₄), all four methods put the way from the gaseous precursor to the film too far uphill, by a mean 1.6 to 1.9 eV a molecule (47% to 57% of the mean size). Their spread doesn't show this error, and how it's shared among the steps is unknown.", "A random 162 steps were searched again on PET-MAD alone, about three times as hard and from another seed. In rev-vdW-DF2 its top was over 0.1 eV lower (about 14% of a typical barrier) in 24, and that much higher in 11. Only 10 of the lower ones were converged saddles that lead to the products, and those were at most 0.5 eV lower.", "As a test of the program alone, VASP made r²SCAN+rVV10 single points on the same structures for 1099 steps of smaller fragments without spin. Its barriers differed from our DFT code's by a mean 0.004 eV (0.6% of their mean size), and by at most 0.03."], "outcome": "The top is a saddle that was converged on DFT's forces, with a negative curvature along its mode. DFT relaxations from its two sides gave the structures before and after it. Those could stop at 0.05 eV/Å, so either may be a shelf and no true minimum.", "top_above_the_reactants_eV": {"rev-vdW-DF2": 0.35, "r²SCAN+rVV10": 0.38, "optB88-vdW": 0.4, "RPBE": 0.47, "range": "0.12 eV, 30% of their mean size (0.05 eV without RPBE)"}, "reaction_energy_eV": {"rev-vdW-DF2": 0.16, "r²SCAN+rVV10": 0.12, "optB88-vdW": 0.25, "RPBE": 0.45, "range": "0.33 eV, 135% of their mean size (0.13 eV without RPBE)", "signs": "agree"}, "rates": {"about": "By transition-state theory, at kT/h over the highest in free energy of the top and the two sides, with no tunnelling, diffusion or count of equivalent paths. Where two fragments meet, a constant is per site, and is to be multiplied by both coverages. The adsorbate's atoms vibrate harmonically on a rigid slab, with imaginary modes and those under 50 cm⁻¹ raised to that, which understates the entropy of what is loosely bound.", "°C": [200, 300, 400], "forward": {"rev-vdW-DF2_zero_point_change_to_the_top_eV": -0.02, "rev-vdW-DF2_prefactor_over_the_top_at_300_°C_per_s": "3.4e+12", "log10_rate_constant_per_s": {"rev-vdW-DF2": [9.0, 9.6, 10.1], "r²SCAN+rVV10": [8.7, 9.4, 9.9], "optB88-vdW": [8.5, 9.2, 9.7], "RPBE": [7.7, 8.6, 9.2], "range": [1.3, 1.0, 0.9], "range_without_RPBE": [0.5, 0.4, 0.4]}}, "backward": {"rev-vdW-DF2_zero_point_change_to_the_top_eV": -0.01, "rev-vdW-DF2_prefactor_over_the_top_at_300_°C_per_s": "2.4e+12", "log10_rate_constant_per_s": {"rev-vdW-DF2": [10.4, 10.8, 11.0], "r²SCAN+rVV10": [9.7, 10.2, 10.5], "optB88-vdW": [10.9, 11.2, 11.4], "RPBE": [12.2, 12.3, 12.3], "range": [2.5, 2.1, 1.8], "range_without_RPBE": [1.2, 1.0, 0.9]}}}, "in_rev-vdW-DF2": {"apart": {"Mo(NH2)(HI)*": "Mo to 4 Mo; I to 1 Mo; N to 1 Mo", "Mo(NH2)*": "Mo to 5 Mo and 1 N; N to 1 Mo", "HI*": "I to 2 Mo"}, "along_the_path": {"before": {"eV_against_the_top_on_the_structures_mesh": -0.27, "parting_Mo1–I2_Å": 2.74, "bonded": "Mo to 4 Mo; I to 1 Mo; N to 1 Mo"}, "top": {"eV_against_the_top_on_the_structures_mesh": 0.0, "parting_Mo1–I2_Å": 3.38, "bonded": "Mo to 4 Mo; I to 2 Mo; N to 1 Mo"}, "after": {"eV_against_the_top_on_the_structures_mesh": -0.04, "parting_Mo1–I2_Å": 4.09, "bonded": "Mo to 4 Mo; I to 1 Mo; N to 1 Mo"}}, "at_the_top": {"bonds_to_the_slab_Å": {"Mo1–Mo(s)": [2.39, 2.56, 2.91, 2.92], "I2–Mo(s)": [3.01, 3.31], "N4–Mo(s)": [2.17]}, "own_bonds_Å": {"Mo1–I2": 3.38, "I2–H3": 1.75, "Mo1–N4": 2.1, "N4–H5": 1.03, "N4–H6": 1.02}, "bader_charge_e": -0.29, "bader_charges_e": {"Mo1": 0.38, "I2": -0.06, "H3": -0.15, "N4": -1.18, "H5": 0.35, "H6": 0.36}, "work_function_eV": {"clean": 4.15, "with_it": 3.69}, "d_band_centre_of_the_bonded_atoms_when_clean_eV": -0.31, "largest_move_of_a_slab_atom_Å": 0.18, "wavenumbers_cm-1": "41i 35 75 85 122 174 196 257 370 375 477 588 696 702 1459 1469 3302 3404", "structure_Å": "Mo1 0.00 0.00 1.45; I2 1.69 2.73 2.49; H3 1.21 3.83 3.78; N4 -1.07 -1.74 1.91; H5 -1.92 -1.54 2.46; H6 -0.64 -2.60 2.29; Mo(s) -1.41 -1.92 -0.22; Mo(s) 1.56 0.99 -0.32; Mo(s) -1.45 0.96 -0.20; Mo(s) 1.47 -1.86 -0.25; Mo(s) 1.57 4.00 -0.24"}}, "run_times": ["a search for a fragment's poses with the learned potential PET-MAD (114 atoms): 739 s on 16 vCPUs (AMD EPYC).", "a search for a step's saddles with the learned potential PET-MAD (114 atoms): 1,288 s on 16 vCPUs (Intel Xeon).", "rev-vdW-DF2 search for a saddle and its ends in our DFT code, with the learned potential PET-MAD choosing the steps, 2 runs (114 atoms): 949 to 6,003 s each on 16 vCPUs (AMD EPYC, Intel Xeon).", "rev-vdW-DF2 relaxation of a slab in our DFT code (108 atoms): 56 s on 16 vCPUs (AMD EPYC).", "rev-vdW-DF2 single point on a slab in our DFT code, with a search for lower electronic states, 3 runs (108 to 114 atoms): 31 to 1,487 s each on 16 vCPUs (AMD EPYC, Intel Xeon).", "r²SCAN+rVV10 single point on a slab in our DFT code, with a search for lower electronic states, 2 runs (108 to 114 atoms): 227 to 578 s each on 16 vCPUs (AMD EPYC, Intel Xeon).", "optB88-vdW single point on a slab in our DFT code, with a search for lower electronic states, 2 runs (108 to 114 atoms): 95 to 241 s each on 16 vCPUs (Intel Xeon).", "RPBE single point on a slab in our DFT code, with a search for lower electronic states, 2 runs (108 to 114 atoms): 92 to 122 s each on 16 vCPUs (AMD EPYC, Intel Xeon).", "searches for saddles and their ends with a learned potential, and not DFT (114 atoms): 32 s on one shared H100.", "rev-vdW-DF2 force constants of an adsorbate by finite differences in our DFT code (114 atoms): 747 s on 16 vCPUs (AMD EPYC)."]}